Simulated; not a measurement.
{"material": "amorphous SiO₂/largely crystalline HfO₂ with an oxide layer of 75% Pr and 25% Sr", "family": "dipole layers between amorphous silica and largely crystalline hafnia", "design": {"dopant": "Sr", "codopant": "Pr", "share": 75}, "added_cations_1e14_per_cm2": {"Pr": 5.44, "Sr": 1.81}, "method": "Learned potentials made this structure. NEP89 quenched the two films, and PET-MAD relaxed them, and then, with every mass set to 25 u, melted the middle of the stack at 5000 K, held it at 3200 K for 4.5 ps, cooled it to 1400 K in 9 ps and then to 100 K, and relaxed it. r²SCAN in our DFT code at 500 eV (PAW, Γ point, dipole correction) then relaxed it for up to 12 steps, towards 0.12 eV/Å. Atoms tagged 0 stayed where the potentials put them, and those tagged 2 moved as one body. The undoped stacks' and crystalline oxides' values were calculated beforehand in our DFT code, with the same PAW files. A threshold shift is the vacuum step of a blank, which is the same stack with a layer of HfO₂, less this stack's. The learned potential is poor for open 4f shells, so it melted La in place of Pr, and only the DFT relaxation tells the two apart. There Pr is trivalent, with its 4f electrons held in the core, so their levels are left out of the gap.", "check_against_measurements": "This method missed its check: for six elements, differences between mean shifts were 0.32 V off, where 0.25 was allowed and predicting no change gives 0.44. That supports a large change's direction, and not its size. The other quantities are unchecked. No measured shift was compared for Pr. Measured with Sr alone, in other stacks: the most negative of five caps of unknown dose (Kirsch et al., Applied Physics Letters, 2008), whose shifts were 0.25 to 0.6 V in size (Sivasubramani et al., VLSI Symposium 2007).", "limits": "There is no silicon channel, gate metal or fixed charge, and the layer was put at the interface by hand. The potentials have no explicit long-range electrostatics. PET-MAD's energies favour large dipoles more than r²SCAN's do, so it probably exaggerates differences between layers. The slab's free faces can set its gap. The melt's height is fixed by an assumed volume for each oxide, which the added thickness mostly repeats.", "note": "This is one small glass. Its step scatters from glass to glass by 0.6 to 1.2 V, depending on the layer, so only the mean of many is a prediction. A state's shares are as our DFT code divides it among the atoms, and another division would give other shares.", "caution": "Some of these results are doubtful; see the notes after them.", "zero_of_the_shifts": "The blank only adds HfO₂ to HfO₂, which should shift nothing, yet its vacuum step lies 0.26 ± 0.05 V from that of the stack with no layer, for an unknown cause. So the zero of these shifts is unsure by about that much, and those from the blank were mostly more negative than the measured ones.", "threshold_shift_of_all_cells_V": {"mean": -0.801, "standard_error": 0.067, "cells": 128, "mean_from_the_stack_with_no_layer": -0.536}, "r2SCAN": {"vacuum_step_hafnia_less_silica_eV": -1.022, "slab_gap_eV": 4.322, "highest_filled_state_shares": {"O": 0.94, "Si": 0.0, "Hf": 0.03, "Pr": 0.02, "Sr": 0.01}, "lowest_empty_state_shares": {"O": 0.56, "Si": 0.02, "Hf": 0.17, "Pr": 0.19, "Sr": 0.06}, "threshold_shift_V": -0.978, "largest_force_left_eV_per_angstrom": 0.07, "dopants": {"Pr": {"effective_coordination_number": 5.61, "oxygen_bond_angstrom": 2.41, "share_of_its_oxygens_on_Si": 0.17, "share_of_its_oxygens_on_Hf": 0.74}, "Sr": {"effective_coordination_number": 5.85, "oxygen_bond_angstrom": 2.524, "share_of_its_oxygens_on_Si": 0.5, "share_of_its_oxygens_on_Hf": 0.5}}, "Si_O_Si_bridges": 45, "oxygens_on_one_Si": 6, "O_O_bonds": 0}, "HSE06_on_that_structure": {"vacuum_step_hafnia_less_silica_eV": -1.136, "slab_gap_eV": 5.274}, "structure_from_the_learned_potentials": {"cell_angstrom": [10.5, 10.5, 29.0], "elements": "O O O O Si O O Si O O O Si O O Si O O Si O O O O O O O O O O Si O Si O Si O O Si O Si O O O O Si O Si O O Si O O Si Si Si O O Si O O O O O Si Si O Si Si O Si Si Si O O O O O O O O O O O Hf Hf O Hf Hf O O O O O O O O O O O O O Hf O Hf O Hf O O O Hf O O O O Hf O O O O O Hf O Hf O Hf Hf Hf Hf Hf Hf Hf Hf O O O Hf Hf O O Hf O O O Hf O Hf O O O O Pr Pr O Sr Pr O Pr O O O Pr O O Pr Sr", "tags": "1011110101001111001100110100100110001000100101010101011100000001010010011121111122212121112221212222221212111222111122121121111121221222222211121111111111111111111", "positions_angstrom": [[1.227, 2.239, 9.571], [8.316, 8.392, 5.435], [6.427, 5.536, 12.531], [0.198, 9.638, 12.538], [1.327, 3.352, 10.761], [8.035, 3.399, 12.188], [6.318, 6.711, 5.256], [4.243, 3.462, 10.328], [1.421, 1.264, 5.51], [0.868, 6.59, 15.4], [6.534, 1.057, 5.935], [5.37, 5.598, 5.948], [4.307, 9.797, 10.239], [4.224, 4.813, 9.41], [0.045, 6.159, 11.062], [0.153, 2.919, 11.839], [9.181, 1.003, 5.576], [1.27, 0.757, 8.807], [7.774, 9.962, 12.378], [6.466, 0.676, 10.283], [0.269, 9.429, 5.711], [5.67, 9.144, 5.743], [9.968, 5.977, 12.53], [3.472, 7.402, 9.289], [2.613, 5.385, 7.551], [5.809, 7.618, 13.878], [7.86, 4.992, 8.112], [8.038, 2.604, 7.293], [5.123, 6.585, 12.852], [3.978, 0.631, 5.711], [2.709, 4.539, 6.167], [9.186, 6.136, 10.08], [3.833, 8.303, 10.635], [3.137, 3.019, 6.464], [5.168, 0.045, 8.008], [8.206, 8.943, 8.335], [1.15, 10.1, 9.937], [0.126, 0.5, 6.094], [1.202, 4.577, 5.574], [2.591, 0.856, 7.88], [2.877, 3.362, 11.23], [9.595, 8.329, 7.756], [6.825, 8.054, 6.017], [3.827, 5.816, 13.285], [2.78, 1.459, 6.379], [4.365, 2.018, 9.557], [8.992, 4.563, 5.773], [6.471, 3.877, 12.512], [10.44, 6.802, 5.782], [8.919, 1.206, 10.836], [10.389, 5.257, 6.255], [1.052, 9.101, 11.28], [3.793, 6.082, 8.392], [0.49, 7.672, 10.738], [9.208, 3.559, 9.778], [7.81, 0.029, 10.878], [3.939, 5.173, 5.279], [8.042, 10.459, 7.77], [7.034, 8.044, 7.646], [0.086, 0.824, 7.706], [4.993, 6.322, 7.348], [9.786, 8.22, 6.141], [7.77, 4.099, 6.763], [8.154, 9.154, 9.957], [9.235, 4.966, 8.982], [5.042, 0.544, 9.525], [6.305, 4.276, 6.104], [5.329, 0.082, 6.385], [9.152, 2.77, 11.181], [7.97, 1.132, 6.658], [10.423, 5.112, 7.89], [1.013, 4.964, 10.49], [7.433, 7.091, 19.966], [10.078, 5.355, 18.024], [5.969, 7.076, 23.69], [2.108, 7.042, 19.733], [2.409, 1.525, 18.34], [4.827, 0.047, 20.039], [4.972, 8.732, 18.127], [10.084, 3.607, 20.049], [8.732, 1.825, 21.927], [2.012, 8.822, 23.316], [4.598, 0.073, 22.217], [3.666, 3.269, 16.374], [9.846, 3.575, 22.217], [8.779, 6.993, 18.453], [6.01, 5.32, 21.734], [7.407, 3.59, 19.717], [4.382, 0.071, 16.217], [4.885, 3.584, 20.098], [8.411, 7.071, 23.742], [3.16, 0.073, 23.74], [3.483, 5.323, 21.928], [10.288, 8.431, 17.877], [0.719, 7.075, 23.688], [3.506, 7.37, 16.363], [5.969, 3.572, 23.691], [0.762, 8.821, 21.731], [3.16, 3.572, 23.744], [2.011, 5.322, 23.316], [8.411, 0.072, 23.74], [7.264, 8.822, 23.317], [4.857, 5.301, 18.145], [2.012, 1.82, 23.316], [4.878, 7.055, 20.079], [0.76, 5.323, 21.73], [0.012, 0.07, 19.906], [0.879, 8.694, 19.581], [10.09, 7.064, 20.079], [3.483, 1.824, 21.927], [8.734, 8.822, 21.927], [8.731, 5.324, 21.926], [6.388, 1.805, 19.63], [8.791, 8.118, 14.434], [2.342, 9.206, 18.266], [7.415, 0.008, 19.638], [8.41, 3.574, 23.744], [6.01, 1.815, 21.734], [3.638, 6.979, 18.352], [0.759, 1.814, 21.732], [6.247, 5.31, 19.632], [7.552, 8.498, 17.755], [7.262, 1.821, 23.318], [6.327, 8.806, 19.633], [9.079, 9.922, 14.057], [0.969, 5.284, 19.529], [0.815, 1.991, 19.579], [8.722, 3.664, 18.029], [4.597, 3.574, 22.22], [3.89, 0.09, 18.156], [3.16, 7.072, 23.741], [6.011, 8.82, 21.734], [10.264, 2.165, 17.857], [9.848, 0.074, 22.215], [7.263, 5.322, 23.318], [3.483, 8.823, 21.927], [0.72, 3.575, 23.686], [4.598, 7.075, 22.217], [5.97, 0.074, 23.69], [0.719, 0.073, 23.688], [7.574, 0.098, 15.396], [3.628, 3.561, 18.388], [0.987, 3.875, 14.893], [9.848, 7.073, 22.215], [2.373, 5.267, 17.956], [2.594, 8.647, 11.635], [10.448, 10.446, 15.498], [8.32, 3.674, 16.083], [1.406, 8.53, 15.928], [8.898, 0.056, 17.537], [6.019, 3.254, 13.896], [7.947, 7.47, 12.123], [5.912, 8.738, 15.838], [5.543, 3.472, 11.267], [9.719, 5.129, 14.748], [7.544, 5.466, 18.0], [2.11, 3.589, 19.802], [7.541, 1.909, 17.862], [6.128, 2.247, 15.898], [5.019, 1.898, 18.154], [4.977, 7.46, 11.435], [2.837, 5.208, 15.275], [1.479, 1.909, 15.963]]}, "structure_after_r2SCAN": {"cell_angstrom": [10.5, 10.5, 29.0], "elements": "O O O O Si O O Si O O O Si O O Si O O Si O O O O O O O O O O Si O Si O Si O O Si O Si O O O O Si O Si O O Si O O Si Si Si O O Si O O O O O Si Si O Si Si O Si Si Si O O O O O O O O O O O Hf Hf O Hf Hf O O O O O O O O O O O O O Hf O Hf O Hf O O O Hf O O O O Hf O O O O O Hf O Hf O Hf Hf Hf Hf Hf Hf Hf Hf O O O Hf Hf O O Hf O O O Hf O Hf O O O O Pr Pr O Sr Pr O Pr O O O Pr O O Pr Sr", "tags": "1011110101001111001100110100100110001000100101010101011100000001010010011121111122212121112221212222221212111222111122121121111121221222222211121111111111111111111", "positions_angstrom": [[1.226, 2.194, 9.595], [8.316, 8.392, 5.435], [6.665, 5.616, 12.1], [0.277, 9.443, 12.277], [1.402, 3.312, 10.749], [8.096, 3.338, 12.131], [6.318, 6.711, 5.256], [4.312, 3.485, 10.337], [1.421, 1.264, 5.51], [1.587, 6.385, 15.084], [6.534, 1.057, 5.935], [5.37, 5.598, 5.948], [4.239, 9.926, 10.206], [4.237, 4.853, 9.448], [0.239, 6.129, 10.914], [0.194, 2.95, 11.83], [9.181, 1.003, 5.576], [1.27, 0.757, 8.807], [7.973, 10.018, 12.392], [6.507, 0.632, 10.313], [0.269, 9.429, 5.711], [5.67, 9.144, 5.743], [10.297, 6.048, 12.428], [3.499, 7.459, 9.2], [2.613, 5.385, 7.551], [6.159, 7.629, 13.558], [7.86, 4.992, 8.112], [8.038, 2.604, 7.293], [5.406, 6.68, 12.508], [3.978, 0.631, 5.711], [2.709, 4.539, 6.167], [9.277, 6.113, 10.09], [3.943, 8.367, 10.508], [3.137, 3.019, 6.464], [5.168, 0.045, 8.008], [8.206, 8.943, 8.335], [1.248, 10.035, 9.835], [0.126, 0.5, 6.094], [1.202, 4.577, 5.574], [2.591, 0.856, 7.88], [2.943, 3.28, 11.219], [9.595, 8.329, 7.756], [6.825, 8.054, 6.017], [4.109, 5.894, 12.898], [2.78, 1.459, 6.379], [4.485, 2.097, 9.481], [8.992, 4.563, 5.773], [6.601, 4.003, 12.422], [10.44, 6.802, 5.782], [9.01, 1.192, 10.729], [10.389, 5.257, 6.255], [1.207, 8.966, 11.076], [3.793, 6.082, 8.392], [0.727, 7.57, 10.417], [9.248, 3.545, 9.732], [7.89, 0.025, 10.878], [3.939, 5.173, 5.279], [8.042, 10.459, 7.77], [7.034, 8.044, 7.646], [0.086, 0.824, 7.706], [4.993, 6.322, 7.348], [9.786, 8.22, 6.141], [7.77, 4.099, 6.763], [8.204, 9.146, 9.954], [9.235, 4.966, 8.982], [5.095, 0.597, 9.51], [6.305, 4.276, 6.104], [5.329, 0.082, 6.385], [9.208, 2.745, 11.119], [7.97, 1.132, 6.658], [10.423, 5.112, 7.89], [1.138, 4.888, 10.367], [8.291, 6.978, 19.608], [10.909, 5.238, 17.649], [6.853, 6.969, 23.314], [2.95, 6.945, 19.334], [3.252, 1.398, 18.048], [5.687, -0.064, 19.668], [5.784, 8.622, 17.756], [10.926, 3.502, 19.672], [9.616, 1.718, 21.552], [2.896, 8.715, 22.941], [5.482, -0.034, 21.841], [4.417, 3.088, 16.089], [10.729, 3.468, 21.841], [9.603, 6.884, 18.08], [6.894, 5.212, 21.358], [8.265, 3.508, 19.38], [5.184, 0.028, 15.867], [5.744, 3.474, 19.734], [9.295, 6.964, 23.367], [4.043, -0.034, 23.365], [4.367, 5.216, 21.553], [11.109, 8.322, 17.521], [1.602, 6.968, 23.313], [4.279, 7.25, 16.02], [6.853, 3.465, 23.316], [1.645, 8.714, 21.356], [4.043, 3.465, 23.369], [2.895, 5.215, 22.941], [9.294, -0.035, 23.365], [8.148, 8.714, 22.942], [5.692, 5.172, 17.77], [2.896, 1.713, 22.941], [5.739, 6.95, 19.699], [1.644, 5.216, 21.354], [0.827, -0.039, 19.528], [1.716, 8.588, 19.213], [10.941, 6.949, 19.699], [4.366, 1.717, 21.552], [9.618, 8.715, 21.552], [9.615, 5.217, 21.551], [7.236, 1.716, 19.277], [8.968, 8.162, 14.371], [3.143, 9.142, 17.892], [8.259, -0.092, 19.291], [9.294, 3.467, 23.368], [6.894, 1.708, 21.359], [4.484, 6.847, 17.982], [1.643, 1.707, 21.357], [7.096, 5.206, 19.259], [8.373, 8.411, 17.431], [8.146, 1.714, 22.943], [7.174, 8.695, 19.255], [9.551, 9.888, 13.908], [1.8, 5.181, 19.148], [1.645, 1.883, 19.213], [9.546, 3.557, 17.676], [5.481, 3.467, 21.845], [4.725, -0.019, 17.802], [4.043, 6.965, 23.366], [6.894, 8.713, 21.358], [11.106, 2.048, 17.482], [10.732, -0.034, 21.84], [8.146, 5.215, 22.943], [4.366, 8.716, 21.551], [1.603, 3.468, 23.31], [5.481, 6.968, 21.842], [6.854, -0.033, 23.314], [1.602, -0.034, 23.313], [8.206, 0.186, 15.233], [4.44, 3.44, 18.065], [1.886, 3.603, 14.481], [10.732, 6.966, 21.839], [3.203, 5.145, 17.594], [2.716, 8.567, 11.566], [11.116, 10.235, 15.178], [9.108, 3.544, 15.724], [2.162, 8.352, 15.653], [9.707, -0.028, 17.277], [6.19, 3.67, 13.915], [8.265, 7.5, 12.079], [6.695, 8.678, 15.503], [5.58, 3.435, 11.313], [10.577, 4.823, 14.41], [8.372, 5.36, 17.627], [2.934, 3.487, 19.458], [8.364, 1.842, 17.542], [6.845, 2.176, 15.622], [5.851, 1.795, 17.809], [5.221, 7.627, 11.158], [3.641, 5.036, 14.979], [2.352, 1.69, 15.612]]}, "notes_on_the_results": {"known_limit": "Where our DFT code holds a lanthanide's 4f shell in the core, it uses pslibrary's PAW files with an added f projector. That projector was set by agreement with VASP, so a repeat in VASP isn't wholly independent. "}, "run_times": ["melt and quench of 2 cells with the learned potential PET-MAD, 64 runs (163 atoms): 2,326 to 5,967 s each on 4 vCPUs (AMD EPYC, Intel Xeon).", "r²SCAN relaxation in our DFT code, 128 runs (163 atoms): 181 to 1,067 s each on 16 vCPUs (AMD EPYC, Intel Xeon).", "HSE06 single point in our DFT code, 4 runs (163 atoms): 485 to 1,467 s each on 16 vCPUs (AMD EPYC, Intel Xeon)."]}